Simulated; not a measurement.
{"formula": "SiSe2", "space_group": "Ibam", "property": "Raman spectrum", "method": {"name": "harmonic modes at Γ, from force constants by displacements in r²SCAN+rVV10, and Born charges and Raman tensors by perturbation theory in r²SCAN, with Placzek's formula for a powder's areas at 532 nm and 300 K, off resonance", "program": "The DFT code, with our own scripts for the modes, their symmetries and their areas", "known_error": "In our tests on 40 insulators, half of 110 measured Raman lines were met within 1.4%, and nine in ten within 7%; the line of largest area was the one that is measured strongest in 8 of 10 crystals (whose spectra we took from memory), and no efficiency was set against a measured one."}, "notes": ["Strongest means of largest area. Widths aren't calculated, and a narrow line may stand taller.", "Only a few kinds of bond are examined in naming a mode's motion, so it may also stretch others.", "The remaining notes are on the crystal's structure and ground state.", "A real form can lie above another if it is made at high pressure or temperature. DFT can also misrank two forms, as r²SCAN puts rutile above anatase, and hcp Co above bcc.", "The gap in r²SCAN+rVV10 is typically 20 to 30% too narrow, by our tests."], "caution": "Some of these results are doubtful; see the notes after them.", "structure": {"cell": {"a": 5.999, "b": 9.57, "c": 5.849}, "sites": [["Si", "4a", 0, 0, 0.25], ["Se", "8j", 0.2146, 0.1244, 0]], "relaxed_in": "r²SCAN+rVV10", "starting_structure": "a measured one from the Crystallography Open Database"}, "values": {"lines_allowed_by_symmetry": 9, "strongest_line_cm-1": 244, "strongest_line_percent_of_area": 52, "strongest_line_efficiency_1e-9_per_cm_per_sr": 1800, "total_efficiency_1e-9_per_cm_per_sr": 3400, "lines": [{"frequency_cm-1": 52, "symmetry": "B1g", "area_percent_of_strongest": 1, "kinetic_energy_and_motion": "Se 100%"}, {"frequency_cm-1": 84, "symmetry": "Ag", "area_percent_of_strongest": 29, "kinetic_energy_and_motion": "Se 100%"}, {"frequency_cm-1": 114, "symmetry": "B3g", "area_percent_of_strongest": 18, "kinetic_energy_and_motion": "Se 81%, Si 19%"}, {"frequency_cm-1": 120, "symmetry": "B2g", "area_percent_of_strongest": 16, "kinetic_energy_and_motion": "Se 81%, Si 19%"}, {"frequency_cm-1": 202, "symmetry": "B1g", "area_percent_of_strongest": 16, "kinetic_energy_and_motion": "Se 90%"}, {"frequency_cm-1": 244, "symmetry": "Ag", "area_percent_of_strongest": 100, "kinetic_energy_and_motion": "Se 100%"}, {"frequency_cm-1": 340, "symmetry": "B2g", "area_percent_of_strongest": 2, "kinetic_energy_and_motion": "Si 81%, Se 19%; stretches Si–Se"}, {"frequency_cm-1": 351, "symmetry": "B3g", "area_percent_of_strongest": 4, "kinetic_energy_and_motion": "Si 81%, Se 19%; stretches Si–Se"}, {"frequency_cm-1": 505, "symmetry": "B1g", "area_percent_of_strongest": 5, "kinetic_energy_and_motion": "Si 90%; stretches Si–Se"}], "optical_modes_by_where_symmetry_allows_them": {"Raman": "2Ag + 3B1g + 2B2g + 2B3g", "infrared": "B1u + 2B2u + 2B3u", "neither Raman nor infrared": "Au"}, "mean_electronic_permittivity": 4.82}, "ground_state": {"method": "r²SCAN+rVV10", "program": "dft", "energy_above_hull_meV_per_atom": 15, "magnetic_order": "none"}, "notes_on_the_results": {"notes": ["In the vibration at 244 cm⁻¹, with the largest move of an atom taken as 0.1 Å, the first-order changes of length include +0.08 Å for Si–Se (2.28 Å long).", "With a least direct gap of only 2.22 eV in r²SCAN+rVV10, the Raman strengths are rough, and in our test a gap of 1.2 eV gave ZnO the wrong strongest line. They grow fast as a gap narrows, so any error in the gap shows in them, and a laser of 2.33 eV that is near the real gap, or above it, gives other strengths, by resonance.", "A separate calculation of its harmonic spectrum, by frozen waves, found no imaginary mode at its own wavevectors.", "The remaining notes are on the crystal's structure and ground state.", "The crystal lies 15 meV per atom above another structure of this formula, one built by analogy with a form of SiS₂, in space group P2_1/c, whose strongest bonds, judged by their lengths, form layers."]}, "run_times": {"this_property": ["r²SCAN+rVV10 finite-difference Γ-point phonons with their ground state (6 atoms, 5×5×5 k-mesh): 23 s on 16 vCPUs (AMD EPYC).", "r²SCAN DFPT permittivity and Born charges with their ground state (6 atoms, 5×5×5 k-mesh, further k-points of its own for the field's response): 10 s on 16 vCPUs (AMD EPYC).", "r²SCAN DFPT Raman tensors and χ⁽²⁾ with their ground state (6 atoms, 4×4×4 k-mesh, further k-points of its own for the field's response): 30 s on 16 vCPUs (AMD EPYC).", "Together these used 17 vCPU-minutes."]}}